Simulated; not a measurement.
{"formula": "HfO2", "space_group": "P4_2/mnm", "property": "point defect", "of": {"defect": "F on O's site"}, "method": {"name": "DD-RSH-CAM supercell at one k-point, with the atoms held where r²SCAN left them after a search in PBEsol, and corrected for its size", "program": "VASP 6.6.1, with our DFT code for the band gap and the permittivities, and pydefect 0.10.1 for the correction", "known_error": "Seventeen donors' levels were 0.19 eV from measured ones on average, but the six deeper than 0.1 eV were 0.4 off and the worst 1.7."}, "notes": ["Charges from +1 to −1 were calculated, in a supercell of 72 atoms whose images lie 9.7 Å apart. There, at one mean-value k-point, away from Γ, VASP relaxed ten defect structures with PBEsol, and then, with r²SCAN, the best at each charge that the defect held. A relaxation stops, often at its first step in the second functional, once it is predicted to gain under 4 meV more in the first or 8 meV in the second, and that gain is counted. One that runs out of steps may have up to 50 meV left. The size correction (after Kumagai and Oba) uses a static permittivity of 25 to 29 by axis.", "VASP then ran DD-RSH-CAM on three of the defect's structures and on the perfect cell, with the atoms held. Those are the states that were stable in r²SCAN or might become so, and the hybrid hasn't tested any other charge. The valence-band top is the perfect cell's highest level, moved by r²SCAN's step from its k-point to the true top, and the gap of 6.9 eV is DD-RSH-CAM's by our DFT code. These values leave out spin–orbit coupling, which hardly changes the ground state's gap. DD-RSH-CAM's share of exact exchange falls from 100% at short range to 23% at long range, which is the inverse of the crystal's electronic permittivity, and is half way between at 0.3 Å. Where a band edge is made of d levels whose shell isn't full, DD-RSH-CAM's gap can be far too wide: by 1 to 3 eV in the monoxides from MnO to NiO (Liu et al., 2020, J. Phys.: Condens. Matter 32, 015502). In our tests it is 0.7 eV too wide in TiO₂, whose shell is empty, and in LiCoO₂, whose cobalt has no moment, it is 6.5 eV where HSE06 gives 4.2.", "Only the nearest neighbours are listed, so longer bonds may be left out.", "The remaining notes are on the crystal's structure and ground state.", "The gap in r²SCAN is typically 20 to 30% too narrow, by our tests."], "structure": {"cell": {"a": 4.838, "c": 3.22}, "sites": [["Hf", "2a", 0, 0, 0], ["O", "4f", 0.3051, 0.3051, 0]], "relaxed_in": "r²SCAN", "starting_structure": "a calculated one from the Materials Project"}, "values": {"host_band_gap_eV": 6.86, "stable_charges": [1, -1], "further_charges_may_be_stable": true, "transition_levels": [{"charges": "+1/-1", "above_valence_band_eV": 6.2, "below_conduction_band_eV": 0.67}]}, "ground_state": {"method": "r²SCAN", "program": "our DFT code", "energy_above_hull_meV_per_atom": 41, "magnetic_order": "none"}, "notes_on_the_results": {"notes": ["As the Fermi level rises through the gap, the defect's charge goes from +1 to −1. (+1/−1) lies 6.20 eV above the valence-band top and 0.67 eV below the conduction-band bottom. It takes more than one electron at once, but there the charge 0 lies 0.06 eV higher, so near that a negative U isn't shown.", "Counting from the valence-band top, the study from r²SCAN's energies, in HSE06's gap of 5.6 eV, has (+1/0) at 5.14 eV; (0/−1) unsettled at 5.36 eV. That puts (+1/0) 0.49 eV below HSE06's conduction-band bottom. That study's energy at a charge of 0 isn't plain r²SCAN's, whose self-interaction tends to spread a carrier. The trapped electron's energy is taken from its orbital, as calculated in the same structure without that carrier.", "At a charge of +1, it has 3 Hf at 2.23 Å and 1 O at 2.65 Å, where O had 3 Hf at 2.09 Å and 1 O at 2.67 Å. At a charge of −1, it has 3 Hf at 2.17 to 2.23 Å, where O had 3 Hf at 2.09 Å, and lies 0.5 Å off the site.", "With self-interaction taken out, the study in r²SCAN traps an electron 0.49 eV from the conduction-band bottom, at a charge of 0. Methods can differ by half an eV or more on such a carrier, even on one structure.", "The remaining notes are on the crystal's structure and ground state.", "The crystal lies 41 meV per atom above another structure of this formula, a measured one (COD 1528988) in space group P2_1/c."]}, "run_times": {"this_property": ["Our DFT code, r²SCAN DFPT permittivity and Born charges with their ground state (6 atoms, 175 k-points, further k-points of its own for the field's response): 14 s on 4 vCPUs (Intel Xeon).", "Our DFT code, RPA@r²SCAN dielectric matrix at one q-point with its ground state (6 atoms, 8 k-points, 677 empty bands, 150 eV screening cutoff): 10 s on 4 vCPUs (Intel Xeon).", "Our DFT code, DD-RSH-CAM single point (6 atoms, 64 k-points): 13 s on 16 vCPUs (Intel Xeon).", "Our DFT code, DD-RSH-CAM's screened stand-in single point with band energies (6 atoms, 64 k-points, bands at 1 k-point): 16 s on 16 vCPUs (Intel Xeon).", "Our DFT code, r²SCAN single point (6 atoms, 175 k-points): 6 s on 4 vCPUs (Intel Xeon).", "Our DFT code, HSE06 single point with band energies (6 atoms, 64 k-points, bands at 1 k-point): 12 s on 16 vCPUs (Intel Xeon).", "Our DFT code, r²SCAN single point with band energies (6 atoms, 250 k-points, bands at 4 k-points): 4 s on 4 vCPUs (Intel Xeon).", "Our DFT code, r²SCAN DFPT Γ-point phonons, permittivity and Born charges with their ground state (6 atoms, 175 k-points, further k-points of its own for the field's response): 26 s on 4 vCPUs (Intel Xeon).", "pydefect, finite-size charge corrections, 14 runs: 2 to 3 s each on 4 vCPUs (AMD EPYC), summing to 29 s.", "Its runs, timed or not, include those on the perfect crystal, and the semilocal search for the defect's structures."]}}